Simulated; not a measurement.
{"formula": "Y2TaRu5B2", "space_group": "P4/mbm", "property": "electric field gradients and quadrupole couplings", "method": {"name": "r²SCAN", "program": "dft", "known_error": "In our tests on 74 crystals, 83 quadrupole couplings of various elements lay typically 10% from the measured ones, and within 25% four times in five, though small ones can be far off."}, "notes": ["The gradients are for atoms at rest. Vzz is the tensor's principal value of largest size. A coupling is the size of eQVzz/h, for the isotope's tabulated quadrupole moment Q (Stone, IAEA, INDC(NDS)-0833, 2021). A site's number counts its element's sites in the structure's order.", "Spin–orbit coupling is left out, which can move the gradients at and beside Ta. In our tests it moved some heavy elements' by next to nothing, and Bi's in Bi₂Se₃ by over half."], "caution": "Some of these results are doubtful; see the notes after them.", "structure": {"cell": {"a": 9.628, "c": 3.111}, "sites": [["Y", "4g", 0.175, 0.675, 0], ["Ta", "2a", 0, 0, 0], ["Ru", "2c", 0, 0.5, 0.5], ["Ru", "8j", 0.0708, 0.2178, 0.5], ["B", "4g", 0.3796, 0.8796, 0]], "relaxed_in": "r²SCAN", "starting_structure": "a calculated one from the Alexandria database"}, "values": {"sites": {"Y": {"Vzz_1e21_V_per_m2": 11.0, "asymmetry": 0.32}, "Ta": {"Vzz_1e21_V_per_m2": -11.9, "asymmetry": 0.0, "isotope": "181Ta", "quadrupole_coupling_size_MHz": 911, "highest_NQR_line_MHz": 195}, "Ru1": {"Vzz_1e21_V_per_m2": -10.3, "asymmetry": 0.99, "isotope": "101Ru", "quadrupole_coupling_size_MHz": 115, "highest_NQR_line_MHz": 30.5}, "Ru2": {"Vzz_1e21_V_per_m2": -2.97, "asymmetry": 0.4, "isotope": "101Ru", "quadrupole_coupling_size_MHz": 33.1, "highest_NQR_line_MHz": 9.63}, "B": {"Vzz_1e21_V_per_m2": 0.09, "asymmetry": 0.56, "Vzz_axis": "at right angles to c", "isotope": "11B", "quadrupole_coupling_size_MHz": 0.089, "highest_NQR_line_MHz": 0.047}}}, "ground_state": {"method": "r²SCAN", "program": "dft", "energy_above_hull_meV_per_atom": 0, "magnetic_order": "none"}, "notes_on_the_results": {"notes": ["At B, a coarser mesh of k-points changes the gradient by 7%.", "By Löwdin's projections, B's p orbital along the axis of Vzz holds 0.84 electrons, and the two across it 0.84 each on average. These counts move charge from anions to cations, so they compare only between sites with like neighbours, and to about 0.03 electron. In our tests an imbalance of under 0.2 electron followed the gradient poorly.", "At Y, Ta, Ru1 and Ru2, a coarser mesh of k-points may change the gradient by up to a quarter, or by 0.04 × 10²¹ V/m² where it is small.", "Where the asymmetry is near 1, Vzz's sign and axis say little."]}, "run_times": {"this_property": ["r²SCAN single point with electric field gradients, 2 runs (20 atoms): 15 s (324 k-points) and 16 s (640 k-points) on 16 vCPUs (AMD EPYC).", "r²SCAN single point (20 atoms, 324 k-points): 16 s on 16 vCPUs (AMD EPYC).", "Together these used 13 vCPU-minutes."]}}